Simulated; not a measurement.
{"formula": "BaGa4AmO8", "space_group": "Imm2", "property": "relaxed structure and formation energy", "method": {"name": "r²SCAN", "program": "dft", "known_error": "On compounds of Pa to Cm in our tests, with or without rVV10, it missed over 50 measured formation enthalpies by 0.07 to 0.08 eV per atom and 147 volumes by 2.2% on average."}, "notes": ["DFT took every step of the relaxation. No distortion of lower symmetry was looked for, except any that an order of spins or orbitals brings, so the crystal may be unstable against one.", "The values with spin–orbit coupling rest on a further run, with no atom moved and the spins started along c. All the others leave it out. With Pa to Cm we haven't tested the coupling's effect on the formation energy against measurement, and it can differ much between functionals and between programs.", "The hull is built from a list of measured and predicted phases of these elements, in the same method. Most of those were relaxed by a learned potential and then loosely by DFT, which in a few left the potential's cell as it was.", "In our tests the cohesive energies of Th to Cm missed by up to 1 eV per atom.", "The density takes Am's mass number as 243.", "A label such as O1 counts that element's sites, in the structure's order.", "Our list of phases has no other structure of this formula, so none was compared.", "Nearly all the compounds of Am from which the hull is built are copies of like elements' compounds, so a missing competing phase is likelier than usual.", "A partly filled 5f shell has several states in r²SCAN, and a calculation can end in one that is up to 0.1 eV per atom above the lowest, with another gap and another ranking of the magnetic orders. In our tests against measurement, r²SCAN bound trivalent americium too weakly, by about 0.8 eV for each Am atom, and tetravalent by 0.4. So it can make americium divalent where it really isn't.", "The moments on americium are the spins alone, without the orbital moment. In trivalent americium, the usual kind, the orbital moment cancels the spin, so americium may really have no moment.", "Americium has no stable isotope, so this crystal is radioactive.", "r²SCAN can give a metal moments that are too large, or that the real one lacks, and can choose the wrong order."], "caution": "Some of these results are doubtful; see the notes after them.", "structure": {"cell": {"a": 8.43, "b": 9.284, "c": 5.246}, "sites": [["Ba", "2a", 0, 0, 0], ["Ga", "8e", 0.2073, 0.3331, 0.0406], ["Am", "2b", 0, 0.5, 0.5643], ["O", "4c", 0.2001, 0, 0.4205], ["O", "4d", 0, 0.3233, 0.9264], ["O", "8e", 0.2125, 0.3326, 0.3931]], "relaxed_in": "r²SCAN", "before_relaxation": {"source": "a guess, made by putting other elements into another crystal's structure, with its cell estimated from like compounds, by learned potentials and a fit to DFT's volumes", "space_group": "Imm2", "cell": {"a": 8.443, "b": 9.363, "c": 5.277}, "sites": [["Ba", "2a", 0, 0, 0], ["Ga", "8e", 0.2079, 0.3325, 0.0357], ["Am", "2b", 0, 0.5, 0.562], ["O", "4c", 0.1995, 0, 0.4149], ["O", "4d", 0, 0.3235, 0.918], ["O", "8e", 0.2098, 0.3334, 0.3898]]}}, "values": {"formation_energy_eV_per_atom": -2.398, "energy_above_hull_meV_per_atom": 50, "cohesive_energy_eV_per_atom": 5.14, "band_gap_eV": 0.0, "states_at_fermi_level_per_eV_per_atom": null, "unenhanced_sommerfeld_coefficient_mJ_per_K2_per_mol_of_atoms": null, "density_g_per_cm3": 6.37, "volume_Å3_per_atom": 14.66, "magnetic_order": "antiferromagnetic", "kind_of_order_is_decided_in_this_method": false, "net_moment_μB_per_formula_unit": 0.0, "formation_energy_with_spin_orbit_eV_per_atom": -2.393, "band_gap_with_spin_orbit_eV": 0.0, "states_at_fermi_level_with_spin_orbit_per_eV_per_atom": null, "dimensions_of_bonding": 3, "is_polar": true, "nearest_neighbours_Å": {"Ga–O": 1.85, "Am–O": 2.51, "Ba–O": 2.78}, "neighbours": {"Ba": "10 O (8 at 2.78 to 3.03 and 2 at 3.48 Å) [4 more O at 4.12 Å]", "Ga": "4 O at 1.85 Å [GaO₄ tetrahedron, angles 100 to 114°]", "Am": "8 O (2 at 2.51, 4 at 2.54 and 2 at 3.14 Å) [2 more O at 3.73 Å]", "O1": "2 Ga at 1.85 Å (114° apart), 2 Ba at 2.78 and 3.48 Å and 1 Am at 3.14 Å", "O2": "2 Ga at 1.85 Å (142° apart), 1 Am at 2.51 Å and 1 Ba at 3.03 Å", "O3": "2 Ga at 1.85 Å (115° apart), 1 Am at 2.54 Å and 1 Ba at 2.93 Å"}, "shortest_distances_of_other_pairs_Å": {"Ga–Ga": 3.1, "Ga–Am": 3.42, "Ba–Ga": 3.56}, "lowest_mixture_of_other_formulas": [{"formula": "BaGa2O4", "space_group": "Cmc2_1", "share_of_atoms": 0.5, "formation_energy_eV_per_atom": -2.454, "structure_is_by_analogy": true}, {"formula": "Ga5Am3O12", "space_group": "Ia-3d", "share_of_atoms": 0.476, "formation_energy_eV_per_atom": -2.564, "structure_is_by_analogy": true}, {"formula": "Ga", "share_of_atoms": 0.024}], "energy_above_that_mixture_meV_per_atom": 50}, "notes_on_the_results": {"notes": ["Through its 10 O, Ba shares faces with 2 Am, edges with 2 Ba and 8 Ga, and corners with 4 Ga and 4 Am. Through its 4 O, Ga shares edges with 2 Ba and 1 Am, and corners with 1 Ba, 4 Ga (Ga–O–Ga 114 to 142°) and 2 Am. Through its 8 O, Am shares faces with 2 Ba, edges with 4 Ga, and corners with 4 Ba and 8 Ga.", "The formation energy is relative to bcc Ba, α-Ga, distorted double hcp Am (antiferromagnetic in r²SCAN, unlike the real metal) and O₂ molecules.", "The relaxed crystal is itself among the listed phases, one built by analogy with a form of BaCaGa₄O₈.", "The magnetic order is undecided, since the lowest states are too close to rank with confidence.", "Any gap is under 0.05 eV, as the valence and conduction bands touch or nearly do. r²SCAN puts the filled 5f levels of americium too high and the empty ones too low, which can close a gap. Such salts are usually insulators, so the real crystal may well have a gap.", "No value is given for the states at the Fermi level or the Sommerfeld coefficient, since the states vary too steeply with energy there for an average to describe them."]}, "run_times": {"relaxation_and_ground_state": ["r²SCAN single point, 3 runs (14 atoms, spin-polarised): from 18 s (45 k-points) to 33 s (160 k-points, light settings) on 4 vCPUs (AMD EPYC), summing to 81 s.", "r²SCAN single point, 6 runs (spin-polarised): from 14 s (28 atoms, 72 k-points, light settings) to 2.4 min (28 atoms, 288 k-points) on 16 vCPUs, summing to 4.7 min.", "r²SCAN relaxation (14 atoms, 180 k-points, spin-polarised, 6 steps): 2.3 min on 16 vCPUs (Intel Xeon).", "r²SCAN single point with band energies (28 atoms, 288 k-points, bands at 150 k-points, spin-polarised): 8.0 min on 16 vCPUs (Intel Xeon).", "r²SCAN single point with density of states (28 atoms, 48 k-points, 384-point k-mesh for the density of states, spin-polarised): 93 s on 16 vCPUs (AMD EPYC).", "r²SCAN+SOC single point with density of states (28 atoms, 48 k-points, 384-point k-mesh for the density of states): 17 min on 16 vCPUs (Intel Xeon).", "Together these used 8.9 vCPU-hours."]}}